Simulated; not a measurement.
{"material": "amorphous Co₇₅B₁₂Mo₈Ga₅", "nominal_atomic_percent": {"B": 12.0, "Co": 75.0, "Ga": 5.0, "Mo": 8.0}, "how_its_cells_were_made": "The learned potential PET-OMat-S 1.0 cooled 4 melts of about 100 atoms (starting temperature 2900 to 3400 K) at 81 to 93 K/ps, with its pressure corrected to DFT's, to 45% of their starting temperature, and then to 300 K in a few ps. VASP, in r²SCAN at one k-point, with collinear spin from a ferromagnetic start, then relaxed each glass's atoms and volume at 0 K. So fast a quench leaves more disorder than a real glass has, and the composition may really crystallise or unmix.", "cell": "Number 3 of 4. One cell's values scatter about the glass's.", "atoms_in_the_cell": {"B": 12, "Co": 75, "Ga": 5, "Mo": 8}, "structure": {"method": "A learned potential's quench, relaxed in r²SCAN by VASP.", "cubic_cell_side_angstrom": 10.271, "positions_angstrom": {"B": [[7.16, 2.72, 8.25], [4.03, 6.64, 3.01], [0.66, 2.85, 7.75], [1.88, 6.34, 8.56], [9.77, 2.15, 3.41], [7.56, 5.39, 2.15], [3.56, 1.94, 5.21], [0.64, 3.96, 0.34], [9.86, 8.12, 0.59], [1.88, 10.2, 7.05], [9.06, 9.66, 8.27], [3.62, 5.76, 4.7]], "Co": [[2.33, 5.06, 10.21], [9.57, 6.01, 2.72], [3.63, 8.44, 1.98], [0.14, 0.32, 0.06], [5.91, 4.1, 2.21], [0.34, 9.16, 6.34], [1.46, 5.54, 4.35], [6.48, 9.02, 6.14], [5.53, 5.82, 4.14], [2.62, 6.06, 6.46], [2.5, 8.24, 7.18], [4.02, 2.15, 3.08], [7.01, 2.9, 0.25], [0.45, 6.36, 0.3], [4.52, 9.85, 10.09], [4.12, 6.28, 0.87], [8.77, 5.26, 6.81], [9.3, 8.84, 2.37], [1.42, 8.79, 0.98], [7.65, 7.19, 3.49], [7.62, 4.8, 4.19], [4.66, 7.44, 6.15], [8.82, 6.57, 9.1], [6.47, 1.84, 2.6], [8.17, 7.05, 1.05], [6.93, 3.89, 6.39], [2.34, 10.14, 9.1], [6.66, 9.56, 8.37], [8.66, 8.54, 5.0], [7.94, 4.43, 8.78], [9.72, 0.2, 4.25], [4.63, 8.39, 8.26], [2.92, 7.75, 9.81], [9.5, 6.39, 5.04], [4.91, 0.03, 2.3], [8.55, 7.94, 7.27], [0.1, 1.78, 5.7], [9.38, 2.73, 9.74], [1.42, 2.36, 9.54], [0.24, 0.82, 7.97], [5.9, 6.79, 2.03], [2.71, 0.72, 1.03], [5.39, 3.42, 4.54], [5.55, 4.01, 8.53], [4.67, 2.66, 6.8], [0.83, 4.21, 6.24], [7.35, 9.95, 3.81], [9.79, 4.01, 4.36], [4.81, 1.93, 0.88], [8.15, 1.05, 8.95], [8.97, 4.78, 0.59], [3.59, 2.03, 9.12], [4.12, 6.06, 8.64], [2.67, 3.07, 1.27], [7.04, 6.7, 5.71], [4.9, 5.12, 6.43], [8.96, 2.81, 7.22], [8.57, 0.19, 6.46], [6.72, 1.37, 6.8], [8.35, 9.13, 10.09], [3.1, 3.92, 5.36], [0.96, 4.49, 2.24], [0.26, 4.68, 8.68], [6.52, 5.46, 0.13], [2.97, 7.66, 4.41], [6.06, 7.89, 10.1], [0.39, 2.29, 1.52], [4.5, 4.12, 0.24], [5.72, 1.5, 8.9], [8.43, 3.44, 2.37], [3.5, 4.6, 2.94], [2.21, 1.93, 6.76], [0.47, 6.62, 7.03], [6.83, 8.92, 1.86], [6.61, 0.42, 0.46]], "Ga": [[6.5, 6.47, 8.02], [1.92, 6.68, 2.15], [0.7, 8.17, 4.09], [5.29, 8.45, 3.96], [1.1, 0.19, 2.62]], "Mo": [[8.63, 0.91, 1.82], [2.68, 10.11, 4.87], [0.51, 8.39, 8.83], [7.88, 2.18, 4.66], [5.39, 0.78, 4.78], [4.19, 0.21, 7.09], [2.79, 4.09, 7.96], [1.66, 2.55, 3.87]]}}, "density": {"method": "The volume that VASP's r²SCAN gave after the learned potential's quench.", "known_error": "Against 31 measured amorphous metals it was 3% high on average, and its root-mean-square error in a change was 9%.", "g_per_cm3": 8.68}}